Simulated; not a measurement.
{"formula": "SrNbVO6", "space_group": "P3", "property": "Seebeck coefficient against doping and temperature", "of": {"carriers": "electrons"}, "method": {"name": "Boltzmann equation at a constant relaxation time, on r²SCAN's bands with spin–orbit coupling", "program": "The DFT code and BoltzTraP2 26.3.1", "known_error": "In our only tests with gaps over 1 eV in r²SCAN, on three oxides and TiCoSb, whose gaps reach 2.2 eV, it fell short of all 14 measured coefficients, typically by a third."}, "notes": ["BoltzTraP2 interpolated the bands from 132 k-points that symmetry leaves distinct, and misses further points near the edges by about 3 meV.", "Each mass is that of one parabolic band with as many electrons and the same conductivity or Seebeck coefficient.", "The values without an axis are for grains of all orientations side by side.", "While one sign of carrier conducts, the coefficient depends on how the relaxation time changes with energy, and not on its length. The second set of values has scattering in proportion to the density of states, which in doped crystals missed measurements by more, nearly always falling short, and sometimes had the wrong sign.", "Doping only moves the Fermi level in the static crystal's bands, which is crude at 10²¹ per cm³. Phonon drag and polarons are left out, and whether the crystal can be so doped or so heated isn't calculated.", "The remaining notes are on the crystal's structure and ground state.", "In our tests on thirteen oxides of pentavalent V, the gap in r²SCAN was from 13% narrower than the measured one to 30% wider, and more often wider."], "caution": "Some of these results are doubtful; see the notes after them.", "structure": {"cell": {"a": 5.161, "c": 5.337}, "sites": [["Sr", "1a", 0, 0, 0], ["Nb", "1b", "1/3", "2/3", 0.4476], ["V", "1c", "2/3", "1/3", 0.5534], ["O", "3d", 0.3841, 0.0158, 0.2974], ["O", "3d", 0.3946, 0.3824, 0.704]], "relaxed_in": "r²SCAN", "starting_structure": "a calculated one from the Alexandria database"}, "values": {"net_doping_per_cm3": [1e+18, 1e+19, 1e+20, 1e+21], "seebeck_coefficient_microvolt_per_K": {"300 K": [-820, -622, -424, -223], "600 K": [-868, -670, -471, -272], "900 K": [-894, -695, -497, -298]}, "seebeck_coefficient_with_scattering_by_density_of_states_microvolt_per_K": {"300 K": [-795, -597, -399, -201], "600 K": [-862, -664, -465, -267], "900 K": [-895, -697, -498, -300]}, "seebeck_coefficient_by_axis_microvolt_per_K": {"a": {"300 K": [-822, -623, -425, -224], "600 K": [-868, -669, -471, -271], "900 K": [-892, -694, -495, -296]}, "c": {"300 K": [-808, -609, -411, -212], "600 K": [-876, -678, -479, -282], "900 K": [-911, -713, -514, -316]}}, "conductivity_over_relaxation_time_1e18_per_ohm_m_s": {"300 K": [0.0025, 0.025, 0.24, 2.3], "600 K": [0.0013, 0.013, 0.13, 1.2], "900 K": [0.00086, 0.0086, 0.086, 0.83]}, "conductivity_over_relaxation_time_by_axis_1e18_per_ohm_m_s": {"a": {"300 K": [0.0034, 0.034, 0.33, 3.1], "600 K": [0.0018, 0.018, 0.18, 1.7], "900 K": [0.0012, 0.012, 0.12, 1.1]}, "c": {"300 K": [0.00068, 0.0068, 0.067, 0.62], "600 K": [0.00035, 0.0035, 0.035, 0.33], "900 K": [0.00025, 0.0025, 0.025, 0.24]}}, "fermi_level_above_the_conduction_band_bottom_eV": {"300 K": [-0.2, -0.14, -0.08, -0.02], "600 K": [-0.46, -0.34, -0.22, -0.1], "900 K": [-0.72, -0.54, -0.36, -0.18]}, "conductivity_mass_in_electron_masses": {"300 K": [11, 11, 12, 12], "600 K": [22, 22, 22, 23], "900 K": [33, 33, 33, 34]}, "seebeck_mass_in_electron_masses": {"300 K": [13, 13, 13, 12], "600 K": [9.1, 9.1, 9.1, 8.8], "900 K": [7.4, 7.4, 7.4, 7.2]}, "highest_power_factor_over_relaxation_time_1e10_W_per_m_K2_s": {"300 K": 11, "600 K": 9.1, "900 K": 7.4}, "doping_at_that_power_factor_per_cm3": {"300 K": 1e+21, "600 K": 1e+21, "900 K": 1e+21}, "seebeck_coefficient_at_that_power_factor_microvolt_per_K": {"300 K": -223, "600 K": -272, "900 K": -298}, "gap_of_these_bands_eV": 3.22}, "ground_state": {"method": "r²SCAN", "program": "dft", "energy_above_hull_meV_per_atom": 47, "magnetic_order": "none"}, "notes_on_the_results": {"notes": ["The electrons are so heavy that they may hop rather than move in bands, which the calculation assumes.", "The bands have a gap of 3.22 eV, against a gap of 3.23 eV without spin–orbit coupling.", "Within 0.3 eV of their bottom, the conduction bands have minima at M (one valley, in one spin–orbit branch), at M (3 valleys, in one spin–orbit branch), at A (one valley, 0.04 eV higher), at a point near k = (0.56, −0.42, 0.1) (one valley, in one spin–orbit branch, 0.10 eV higher) and further off at other points. Here k is in the reciprocal axes of the conventional cell. Valleys with a barrier of under 15 meV between them count as one. Where the coupling parts the spins, a valley that is named for a point may lie beside it.", "The highest power factor is sought among the dopings of 10¹⁷ to 10²¹ per cm³ that give the coefficient the carriers' own sign, and leave the Fermi level within 0.5 eV of the gap. At 300, 600 and 900 K it is still rising at one of those limits."]}, "run_times": {"this_property": ["r²SCAN+SOC single point with band energies, 2 runs (9 atoms, 81 k-points): 8 s (bands at 60 k-points) and 11 s (bands at 100 k-points) on 16 vCPUs (AMD EPYC).", "BoltzTraP2, band interpolation and Boltzmann transport (9 atoms, 20 bands, 132 irreducible k-points): 12 s on 4 vCPUs (AMD EPYC).", "BoltzTraP2, band interpolation and search for valleys (9 atoms, 20 bands, 132 irreducible k-points): 3 s on 4 vCPUs (AMD EPYC).", "Together these used 6.1 vCPU-minutes."]}}